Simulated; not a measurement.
{"formula": "Sr2AuAl", "space_group": "Amm2", "property": "electric field gradients and quadrupole couplings", "method": {"name": "r²SCAN", "program": "dft", "known_error": "In our tests on 74 crystals, 83 quadrupole couplings of various elements lay typically 10% from the measured ones, and within 25% four times in five, though small ones can be far off."}, "notes": ["The gradients are for atoms at rest. Vzz is the tensor's principal value of largest size. A coupling is the size of eQVzz/h, for the isotope's tabulated quadrupole moment Q (Stone, IAEA, INDC(NDS)-0833, 2021). A site's number counts its element's sites in the structure's order. The gradients are calculated with harder PAW data than usual, which can change the gradients at elements other than Au by about a tenth.", "Spin–orbit coupling is left out, which can move the gradients at and beside Au. In our tests it moved some heavy elements' by next to nothing, and Bi's in Bi₂Se₃ by over half."], "caution": "Some of these results are doubtful; see the notes after them.", "values": {"sites": {"Sr1": {"Vzz_1e21_V_per_m2": -2.03, "asymmetry": 0.1, "isotope": "87Sr", "quadrupole_coupling_size_MHz": 14.9, "highest_NQR_line_MHz": 2.49}, "Sr2": {"Vzz_1e21_V_per_m2": -4.22, "asymmetry": 0.82, "isotope": "87Sr", "quadrupole_coupling_size_MHz": 31.1, "highest_NQR_line_MHz": 4.89}, "Al": {"Vzz_1e21_V_per_m2": -0.78, "asymmetry": 0.29, "isotope": "27Al", "quadrupole_coupling_size_MHz": 2.78, "highest_NQR_line_MHz": 0.821}}}, "structure": {"cell": {"a": 4.525, "b": 5.017, "c": 11.174}, "sites": [["Sr", "2a", 0, 0, 0], ["Sr", "2b", 0.5, 0, 0.2919], ["Au", "2a", 0, 0, 0.7026], ["Al", "2b", 0.5, 0, 0.5998]], "relaxed_in": "r²SCAN", "starting_structure": "a calculated one from the Alexandria database"}, "ground_state": {"method": "r²SCAN", "program": "dft", "energy_above_hull_meV_per_atom": 42, "magnetic_order": "none"}, "notes_on_the_results": {"notes": ["By Löwdin's projections, Au's d orbitals hold 9.63 electrons, and dxy + dx²−y² − (dxz + dyz)/2 − dz² is +0.06, with z along the axis of Vzz. These counts move charge from anions to cations, so they compare only between sites with like neighbours, and to about 0.03 electron. A positive imbalance makes Vzz more positive, but uneven p orbitals, which aren't counted, often outweigh it.", "At Sr1, Sr2 and Al, a coarser mesh of k-points may change the gradient by up to a quarter, or by 0.04 × 10²¹ V/m² where it is small.", "Where the asymmetry is near 1, Vzz's sign and axis say little."]}, "run_times": {"this_property": ["r²SCAN single point with electric field gradients, 2 runs (4 atoms, 800 eV cutoff): 43 s (3,240 k-points) and 86 s (7,800 k-points) on 16 vCPUs (Intel Xeon).", "r²SCAN single point (4 atoms, 1,760 k-points): 63 s on 4 vCPUs (Intel Xeon).", "Together these used 39 vCPU-minutes."]}}